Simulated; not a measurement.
{"formula": "Sr2OIF", "space_group": "Cmme", "property": "refractive index and optical absorption", "method": {"name": "r²SCAN+rVV10 by independent particles, moved to HSE06's gap, without excitons, local fields, phonons or spin–orbit coupling", "program": "dft", "known_error": "In our tests on 54 crystals with direct gaps over 1.2 eV, it missed the refractive index measured below the gap by 3% on average, while Abbe numbers were about a quarter too high, and absorption near the edge was often only half the measured."}, "notes": ["If p, d or f levels of I form a band edge, spin–orbit coupling mixes them, which can brighten a weak or forbidden transition, though not one that parity forbids, and can shrink the spread between polarisations.", "The remaining notes are on the crystal's structure and ground state.", "The gap in r²SCAN+rVV10 is typically 20 to 30% too narrow, by our tests."], "structure": {"cell": {"a": 6.032, "b": 13.343, "c": 6.017}, "sites": [["Sr", "8m", 0, 0.0839, 0.2283], ["O", "4a", 0.25, 0, 0], ["I", "4g", 0, 0.25, 0.744], ["F", "4b", 0.25, 0, 0.5]], "relaxed_in": "r²SCAN+rVV10", "starting_structure": "a calculated one, made by putting other elements into a structure from the Materials Project or the Crystallography Open Database and relaxing it with the learned potential PET-OMat"}, "values": {"refractive_index_at_long_wavelengths": 1.84, "electronic_permittivity": 3.37, "refractive_index_at_589_nm": 1.87, "refractive_index_at_589_nm_by_polarisation": {"along a": 1.9, "along b": 1.83, "along c": 1.89}, "birefringence_at_long_wavelengths": 0.064, "birefringence_at_589_nm": 0.073, "abbe_number": 30, "onset_of_direct_absorption_at_1_per_μm_eV": 4.42, "onset_above_band_gap_eV": 0.16, "onset_of_direct_absorption_at_10_per_μm_eV": 5.7, "direct_absorption_at_589_nm_per_μm": 0, "efficiency_of_an_ideal_solar_cell_0.5_μm_thick_by_direct_absorption_percent": 0.0}, "ground_state": {"method": "r²SCAN+rVV10", "program": "dft", "energy_above_hull_meV_per_atom": 13, "magnetic_order": "none"}, "notes_on_the_results": {"notes": ["Every transition is moved up by 0.75 eV, which makes the least direct gap 4.26 eV, as in HSE06. That is also its band gap.", "The transition across r²SCAN+rVV10's least direct gap, at Γ, is weak: its Kane energy 2|p|²/m is 0.93 eV, as a mean over polarisations (2.8 along a, 0.00 along b and 0.00 along c). The first transition at that point whose mean Kane energy is 1 eV or more lies 0.59 eV higher.", "Some polarisation reaches 1 per μm at 4.28 eV, and at 4.82 eV all of them do, a spread of 0.53 eV. By axis, it is first reached at 4.28 eV along a, 4.74 eV along b and 4.82 eV along c.", "Up to 11 eV, the mean ε₂, smoothed by 0.1 eV, has peaks of 6.8 at 7.2 eV and 6.2 at 9.2 eV.", "The onsets share the error of HSE06's gap. In our tests on crystals other than halides to which it gave 4 to 6 eV, HSE06 missed 14 measured band gaps by 0.4 eV on average, nearly always too narrow, and 28 edges of absorption by as much, either way."]}, "run_times": {"this_property": ["HSE06 single point with band energies (10 atoms, 3×3×3 k-mesh, bands at 4 k-points): 16 s on 16 vCPUs (Intel Xeon).", "r²SCAN+rVV10 single point with independent-particle optics (10 atoms, 96 k-points, 48-point k-mesh for the optics, 115 bands, k·p interpolation between the k-points): 31 s on 4 vCPUs (AMD EPYC).", "r²SCAN+rVV10 single point with independent-particle optics (10 atoms, 96 k-points, 1 k-point for the optics, 43 empty bands): 17 s on 4 vCPUs (AMD EPYC).", "Together these used 7.5 vCPU-minutes."]}}